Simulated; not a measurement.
{"formula": "Na7Al3O8", "space_group": "P-1", "property": "elastic stiffness", "method": {"name": "r²SCAN, from the stresses under strains of about 1% with the atoms relaxed, at 0 K", "program": "dft", "known_error": "In our tests of r²SCAN on semiconductors and insulators without moments, the bulk modulus was typically 6% from the measured one (167 crystals), and the shear modulus 4%, mostly too high (57)."}, "notes": ["The constants are the independent ones, in Voigt's notation, with x along a and y in the plane of a and b.", "The first three moduli are a polycrystal's, as Hill's means of Reuss's and Voigt's bounds, and they give the sound speeds and the Debye temperature. The hydrostatic bulk modulus is a single crystal's, in the limit of zero pressure. The minimum conductivity is Cahill's estimate of what vibrations alone would carry in the same solid fully disordered, at high temperature, and isn't the crystal's.", "An elastically stable crystal can still have unstable vibrations.", "The remaining notes are on the crystal's structure and ground state.", "The gap in r²SCAN is typically 20 to 30% too narrow, by our tests."], "values": {"bulk_modulus_GPa": 67.8, "shear_modulus_GPa": 39.3, "young_modulus_GPa": 98.9, "poisson_ratio": 0.26, "elastically_stable": true, "elastic_constants_GPa": {"C11": 128, "C12": 43.1, "C13": 39.6, "C22": 126, "C23": 40.6, "C33": 117, "C44": 44.8, "C55": 31.6, "C66": 44.6, "C14": -3.5, "C15": -4.6, "C16": 7.8, "C24": 9.0, "C25": 5.1, "C26": 4.6, "C34": -4.6, "C35": 13.8, "C36": 1.6, "C45": 0.8, "C46": -2.3, "C56": -2.9}, "density_g_per_cm3": 2.68, "hydrostatic_bulk_modulus_GPa": 66.9, "bulk_modulus_bounds_GPa": [66.9, 68.6], "shear_modulus_bounds_GPa": [38.0, 40.7], "universal_anisotropy_index": 0.38, "bulk_over_shear_modulus": 1.72, "young_moduli_along_x_y_z_GPa": [102, 101, 91.3], "linear_compressibilities_along_x_y_z_per_TPa": [4.46, 4.74, 5.74], "longitudinal_sound_speed_km_per_s": 6.69, "transverse_sound_speed_km_per_s": 3.83, "mean_sound_speed_km_per_s": 4.25, "debye_temperature_K": 543, "minimum_lattice_thermal_conductivity_W_per_m_K": 1.5}, "structure": {"cell": {"a": 5.837, "b": 7.928, "c": 11.265, "alpha": 69.42, "beta": 89.61, "gamma": 70.98}, "sites": [["Na", "2i", 0.0268, 0.209, 0.2285], ["Na", "2i", 0.0507, 0.1925, 0.7387], ["Na", "2i", 0.1264, 0.5879, 0.0564], ["Na", "2i", 0.16, 0.5978, 0.5498], ["Na", "2i", 0.2243, 0.0187, 0.0507], ["Na", "2i", 0.2436, 0.9898, 0.5561], ["Na", "2i", 0.3504, 0.4002, 0.8318], ["Al", "2i", 0.3337, 0.404, 0.3418], ["Al", "2i", 0.4324, 0.8004, 0.3633], ["Al", "2i", 0.4576, 0.8247, 0.8551], ["O", "2i", 0.0345, 0.4901, 0.2694], ["O", "2i", 0.14, 0.9072, 0.3947], ["O", "2i", 0.1774, 0.8671, 0.9179], ["O", "2i", 0.279, 0.3011, 0.0353], ["O", "2i", 0.3433, 0.2652, 0.5063], ["O", "2i", 0.4321, 0.5939, 0.3374], ["O", "2i", 0.4496, 0.7181, 0.7389], ["O", "2i", 0.477, 0.0596, 0.7749]], "relaxed_in": "r²SCAN", "starting_structure": "a measured one from the Crystallography Open Database"}, "ground_state": {"method": "r²SCAN", "program": "dft", "energy_above_hull_meV_per_atom": 0, "magnetic_order": "none"}, "run_times": {"this_property": ["r²SCAN relaxation in a fixed cell for the elastic constants, 13 runs (36 atoms, 48 k-points): from 20 s (5 steps) to 35 s (4 steps) on 16 vCPUs (AMD EPYC), summing to 6.2 min."]}}